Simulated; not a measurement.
{"formula": "MnRh4Ir", "space_group": "Cmmm", "property": "magnetic ground state among collinear orders", "method": {"name": "r²SCAN", "program": "our DFT code", "known_error": "On metals of V to Ni other than oxides and halides in our tests, it told rightly whether a magnet has a net moment or is an antiferromagnet in 82 of 96, made strong magnets' net moments 14% too large on average, and gave moments to 13 of 22 that have no magnetic order. Its competing phases and elements may have used any of our builds. Put on one zero, their energies agreed within 0.13 meV per atom in nine of ten, but about one magnetic run in fifty ended in another state."}, "notes": ["The moments are spins alone, and a site's is that within a sphere whose radius is about 0.4 of its atom's shortest bond.", "A label such as Rh1 counts that element's sites, in the structure's order.", "The values with spin–orbit coupling rest on a further run, with no atom moved and the spins started along c. All the others leave it out.", "The polarisation is averaged over about 0.1 eV.", "Moments that are too large can reverse the polarisation's sign, as they do in iron.", "In our tests r²SCAN made most magnetic metals' net moments too large, a few by over half. A weak moment can be several times too large, and even a large one may not be real."], "caution": "Some of these results are doubtful; see the notes after them.", "values": {"magnetic_order": "ferromagnetic", "kind_of_order_is_decided_in_this_method": true, "net_moment_μB_per_formula_unit": 2.0, "magnetisation_T": 0.28, "site_moments_μB": {"Mn": 3.54, "Rh1": -0.39, "Rh2": -0.3, "Ir": -0.19}, "spin_polarisation_at_fermi_level_percent": 31, "with_spin_orbit": {"sizes_of_spin_moments_μB": {"Mn": 3.55, "Rh": {"from": 0.27, "to": 0.37}, "Ir": 0.17}, "net_spin_moment_μB_per_formula_unit": 2.13}, "without_it_on_the_same_k_points": {"sizes_of_spin_moments_μB": {"Mn": 3.55, "Rh": {"from": 0.27, "to": 0.37}, "Ir": 0.17}, "net_spin_moment_μB_per_formula_unit": 2.11}, "list_of_orders": [{"order": "parallel spins", "energy_meV_per_magnetic_atom": 0}, {"order": "spins opposed in all of the Mn–Mn pairs at 3.80 Å and half at 6.03 Å", "energy_meV_per_magnetic_atom": 46}, {"order": "spins opposed in 1/4 of the Mn–Mn pairs at 3.80 Å and none at 6.03 Å", "energy_meV_per_magnetic_atom": 56}, {"order": "spins opposed in half of the Mn–Mn pairs at 3.80 Å and none at 6.03 Å", "energy_meV_per_magnetic_atom": 61}]}, "structure": {"cell": {"a": 3.799, "b": 11.443, "c": 3.793}, "sites": [["Mn", "2a", 0, 0, 0], ["Rh", "4i", 0, 0.3331, 0], ["Rh", "4j", 0, 0.1653, 0.5], ["Ir", "2c", 0.5, 0, 0.5]], "relaxed_in": "r²SCAN", "starting_structure": "a calculated one from the Alexandria database"}, "ground_state": {"method": "r²SCAN", "program": "our DFT code", "energy_above_hull_meV_per_atom": 14}, "repeats": [{"of": "relaxation and ground state", "report": ["VASP relaxed MnRh₄Ir again in r²SCAN, from our DFT code's structure but with its own starting spins, with VASP's own PAW files and energies of the elements. Our DFT code's values are in brackets.", "It has space group Cmmm, with a = 3.800 Å (3.799 Å), b = 11.447 Å (11.443 Å), c = 3.792 Å (3.793 Å), and no atom shifted by more than 0.001 Å within the cell.", "Formation energy: −0.156 eV per atom (−0.156).", "Volume: 13.74 Å³ per atom (13.74).", "Gap: 0.00 eV (0.00).", "Net moment: 1.98 μB per formula unit (2.00).", "Largest site moment: 3.55 μB (3.54).", "Magnetism: ferromagnetic, with a net moment of 1.98 μB per formula unit (μ₀M = 0.280 T). The moments within atomic spheres, whose radii are about 0.4 of each atom's shortest bond and so grow with it, are Mn 3.55, Rh1 −0.40, Rh2 −0.30, Ir −0.19 μB. The opposed moments on Rh are too small to count in the order's name, and over 0.5 μB they would make it ferrimagnetic.", "This is the lowest state found from eight collinear starts. On the structure relaxed from parallel spins, rougher runs with fewer k-points give the states these energies in meV per Mn, by the share of Mn–Mn pairs that are opposed: parallel, 0; all at 3.79 Å and half at 6.04 Å, +52; 1/4 at 3.79 Å and none at 6.04 Å, +62; half at 3.79 Å and none at 6.04 Å, +65. With each relaxed and with the full k-points, the best other state lies 44 meV per Mn higher. The list leaves out further states, from +82 up."], "run_times": {"this_calculation": ["VASP, r²SCAN single point, 6 runs (6 atoms, spin-polarised, light settings): from 3.5 min (75 k-points) to 7.1 min (480 k-points) on 4 vCPUs, summing to 34 min.", "VASP, r²SCAN single point, 8 runs (spin-polarised): from 4.8 min (6 atoms, 576 k-points) to 41 min (24 atoms, 108 k-points, light settings) on 16 vCPUs (AMD EPYC), summing to 2.0 h.", "The learned potential PET-OMat, finite-difference Hessian to precondition DFT's relaxation, 4 runs: from 9 s to 14 s (both of those: 12 atoms) on 4 vCPUs (AMD EPYC), summing to 45 s.", "VASP, r²SCAN relaxation, 2 runs (6 atoms, spin-polarised, 2 steps): 4.9 min (240 k-points) and 7.6 min (576 k-points) on 16 vCPUs (AMD EPYC).", "VASP, r²SCAN relaxation, 2 runs (12 atoms, spin-polarised, 3 steps): 12 min (147 k-points) and 30 min (288 k-points) on 32 vCPUs.", "VASP, r²SCAN single point with band energies (6 atoms, 576 k-points, bands at 245 k-points, spin-polarised): 29 min on 16 vCPUs (AMD EPYC).", "Together these used 67 vCPU-hours."]}}], "notes_on_the_results": {"notes": ["By their coarse meshes of k-points, the list's energies can be several meV off.", "The opposed moments on Rh are too small to count in the order's name, and over 0.5 μB they would make it ferrimagnetic.", "This is the lowest state found from eight collinear starts. The list's distances and energies, per Mn, are from rougher runs with fewer k-points, on the structure relaxed from parallel spins. With the two compared states relaxed and with the full k-points, the best other state lies 47 meV per Mn higher. The list leaves out further states, from +81 up."]}}